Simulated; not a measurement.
{"property": "charge levels of a point defect", "host": "rhombohedral LaAlO₃", "formula": "LaAlO3", "space_group": "R-3c", "defect": "Mg on a site of Al", "symbol": "Mg_Al", "method": "The defects' values and the gaps are calculated by DFT, and not measured. The main ones are the hybrid HSE06's, with PBE0's and r²SCAN's beside them where those were obtained. The program is the DFT code, a plane-wave PAW code, at 420 eV, with one mean-value k-point in each supercell. In every functional the cell is held at r²SCAN's lattice, and the host's sites and the distances between them are r²SCAN's. At each charge r²SCAN relaxed many starts in the small cell (sites, bonds made or broken, spins and random moves), and the best of those in the main cell. HSE06 then relaxed the best few at the charges that might be stable, with further starts where a carrier might settle on one atom. PBE0, whose gap is wider, relaxed HSE06's lowest states again. Charged cells have Kumagai and Oba's correction (Phys. Rev. B 89, 195205), by our own code, with the static permittivity. Band edges are the perfect crystal's in the same functional, a hybrid's from a coarse mesh plus r²SCAN's change to a fine one, and they aren't shifted to the measured gap. A hybrid's band edges have the atoms where its own relaxed perfect supercell has them. As a check of the size, r²SCAN's lowest structures were relaxed again in the large cell. There is no spin–orbit coupling, dispersion term or vibrational energy. Each run's spin is collinear and fixed. Open shells with no net spin were tried only on dangling bonds in a covalent crystal, or where some moments had turned over by themselves. Holes on separate anions were mostly tried only with parallel spins, so their net spin is undecided.", "known_error": "Against 60 measured levels of pairs, most of them in Si and none a deep one in an oxide, this method's HSE06 missed by 0.09 eV on average and by at most 0.42, so close levels or spins may be in the wrong order, and 14 of the 60 came out metastable or at or beyond a band's edge. Against 18 measured binding energies HSE06 missed by 0.21 eV on average and by at most 0.74, nearly always binding too strongly. Other functionals' values weren't checked against measurements. Levels in wide-gap oxides and nitrides are probably less sure, since they move with the share of exact exchange. The large cell moved about 95% of r²SCAN's levels and bindings by 0.09 eV or less, though it tends to move a layered host's further. Searching 61 defects again, with three times the random moves, found a lower state in HSE06 for 5 of them, by 0.2 to 0.5 eV, and at 7 of 183 stable charges.", "definitions": "Each charge has the lowest sites, shape and spin that were found for it, so a level may join states on unlike sites. Levels are thermodynamic. Stable charges, structures and unlabelled values are HSE06's. A level at or just beyond an edge is of a localised state, and may lie inside the real gap, above all where HSE06's is too narrow. Another functional's values are for the same charges, from its own valence band, and may lie outside its own gap. They're left out where no such state was obtained in it, or its lowest isn't counted. A state isn't counted if a carrier has over 30% of its weight spread on the far half of the atoms, so shallow, hydrogen-like levels are missing, and such a donor or acceptor shows as charged across the gap. Nor is one in which the host breaks down at an extreme charge, by joining its anions with more holes than the parts bring or by further atoms leaving their sites, though most that have a milder charge's shape do count, as do most pairs with v_O at +2. Such states weren't searched in full. A state's energy is its cell's less the perfect cell's, with its electrons exchanged at the valence band's top and no reservoir for its atoms. Its nearest atoms are in Å from its middle. An atom's moment is the spin in its share of the cell, which can be a neighbour's dangling bond's. A small v is a vacancy.", "notes_with_values_in_HSE06_unless_they_name_another_method": [], "band_gap_eV": {"HSE06": 5.46, "PBE0": 6.2, "r2SCAN": 4.4}, "stable_charges_in_HSE06": [2, 1, 0, -1], "charge_transition_levels": [{"transition": "(+2/+1)", "above_valence_band_eV": {"HSE06": 0.13, "PBE0": 0.5}, "below_conduction_band_in_HSE06_eV": 5.34}, {"transition": "(+1/0)", "above_valence_band_eV": {"HSE06": 0.21, "PBE0": 0.58}, "below_conduction_band_in_HSE06_eV": 5.25}, {"transition": "(0/-1)", "above_valence_band_eV": {"HSE06": 0.3, "PBE0": 0.67}, "below_conduction_band_in_HSE06_eV": 5.17}], "states": [{"method": "HSE06", "charge": 2, "stable_for_fermi_levels_eV": [0.0, 0.13], "net_spin_μB": 3, "structure": "One Mg lies on a 6-fold site of Al, with 6 O at 1.98 to 2.08 Å. Its largest moments, in μB, are 0.46 on O, 0.46 on O, 0.45 on O, 0.43 on O, 0.42 on O and 0.42 on O.", "energy_eV": {"HSE06": -1382.244}, "of_which_Kumagai_Oba_correction_eV": 0.248, "nearest_atoms": ["Mg 0.00 0.00 0.00", "O -1.28 -1.05 1.09", "O 1.56 -0.59 1.07", "O -0.26 1.63 1.09", "O -1.56 0.51 -1.27", "O 0.34 -1.59 -1.28", "O 1.21 1.10 -1.28", "La 0.00 0.00 3.28", "La 0.00 0.00 -3.32", "La 0.02 -3.14 1.16", "La -2.72 1.56 1.16", "La 2.71 1.59 1.16", "La 2.79 -1.58 -1.01", "La -2.77 -1.62 -1.01", "La -0.03 3.21 -1.01", "O -2.80 -0.01 -3.17", "O 1.41 -2.42 -3.17", "O 1.40 2.43 -3.18"], "next_state_found": {"method": "HSE06", "higher_by_eV": {"HSE06": 0.15}, "net_spin_μB": 3, "structure": "One Mg lies on a 6-fold site of Al, with 6 O at 1.96 to 2.08 Å. Its largest moments, in μB, are 0.47 on O, 0.45 on O, 0.44 on O, 0.43 on O, 0.42 on O and 0.39 on O."}}, {"method": "HSE06", "charge": 1, "stable_for_fermi_levels_eV": [0.13, 0.21], "net_spin_μB": 2, "structure": "One Mg lies on a 6-fold site of Al, with 6 O at 1.98 to 2.10 Å. Its largest moments, in μB, are 0.45 on O, 0.44 on O, 0.44 on O and 0.42 on O.", "energy_eV": {"HSE06": -1382.119}, "of_which_Kumagai_Oba_correction_eV": 0.065, "nearest_atoms": ["Mg 0.00 0.00 0.00", "O 1.24 1.03 -1.14", "O 1.50 -0.65 1.12", "O -0.31 1.61 1.12", "O -1.31 -1.06 1.06", "O 0.29 -1.61 -1.28", "O -1.59 0.51 -1.27", "La 2.65 1.55 1.10", "La -0.03 0.00 3.26", "La 0.00 0.04 -3.30", "La 2.74 -1.53 -1.02", "La 0.00 3.13 -1.07", "La 0.00 -3.13 1.15", "La -2.74 1.56 1.15", "La -2.79 -1.62 -1.02", "O 1.39 -2.43 -3.17", "O -2.83 -0.01 -3.17"]}, {"method": "HSE06", "charge": 0, "stable_for_fermi_levels_eV": [0.21, 0.3], "net_spin_μB": 1, "structure": "One Mg lies on a 6-fold site of Al, with 6 O at 1.98 to 2.10 Å. Its largest moments, in μB, are 0.43 on O and 0.43 on O.", "energy_eV": {"HSE06": -1381.909}, "of_which_Kumagai_Oba_correction_eV": 0, "nearest_atoms": ["Mg 0.00 0.00 0.00", "O 0.22 -1.60 -1.15", "O 1.50 -0.60 1.15", "O -1.33 -0.99 1.12", "O 1.26 1.05 -1.15", "O -0.30 1.65 1.10", "O -1.57 0.56 -1.26", "La 2.66 -1.52 -1.07", "La -0.02 0.02 3.25", "La -0.01 -3.06 1.09", "La 0.02 0.02 -3.27", "La 2.66 1.56 1.09", "La -2.72 -1.61 -1.03", "La 0.02 3.15 -1.08", "La -2.73 1.57 1.13", "O -2.82 0.01 -3.17"]}, {"method": "HSE06", "charge": -1, "stable_for_fermi_levels_eV": [0.3, 5.46], "net_spin_μB": 0, "structure": "One Mg lies on a 6-fold site of Al, with 6 O at 2.00 Å.", "energy_eV": {"HSE06": -1381.612}, "of_which_Kumagai_Oba_correction_eV": 0.062, "nearest_atoms": ["Mg 0.00 0.00 0.00", "O 1.52 -0.62 1.14", "O -0.23 1.63 1.15", "O -1.30 -1.01 1.14", "O -1.52 0.62 -1.14", "O 1.30 1.01 -1.14", "O 0.23 -1.63 -1.15", "La 0.00 0.00 3.24", "La 0.00 0.00 -3.24", "La -2.67 1.54 1.08", "La 2.67 -1.54 -1.08", "La 2.67 1.54 1.08", "La 0.00 -3.08 1.08", "La -2.67 -1.54 -1.08", "La 0.00 3.08 -1.08"]}], "search": {"charges_tried": [-3, -2, -1, 0, 1, 2], "r2SCAN_relaxations_in_the_small_cell": 336, "r2SCAN_relaxations_in_the_main_cell": 16, "HSE06_relaxations": 14}, "host_crystal": {"lattice": "relaxed in r²SCAN", "primitive_cell_Å": ["-2.6840 1.5496 4.3700", "-2.6840 -1.5496 -4.3700", "0.0000 -3.0992 4.3700"], "atoms_Å": ["La -2.6840 -1.5496 -1.0925", "La -2.6840 -1.5496 5.4625", "Al 0.0000 0.0000 0.0000", "Al -2.6840 -1.5496 2.1850", "O -2.8458 0.0000 3.2775", "O -2.5221 -3.0992 1.0925", "O -3.9450 -2.4646 3.2775", "O -1.4229 -0.6346 1.0925", "O -1.2610 -2.1842 3.2775", "O -4.1069 -0.9150 1.0925"], "static_permittivity_in_r2SCAN_xx_yy_zz": [25.7, 25.7, 28.8], "supercells": {"small": {"atoms": 80, "nearest_image_Å": 10.7}, "main": {"atoms": 160, "nearest_image_Å": 13.1, "matrix": [[-1, 1, -1], [-1, 1, 3], [3, 1, -1]], "k_point": [0.23, -0.23, -0.25]}, "large": {"atoms": 330, "nearest_image_Å": 16.1}}}, "run_times": ["search of many r²SCAN relaxations, four at a time, in the small cell, 6 runs (80 atoms): 654 to 1,633 s each on 16 vCPUs (AMD EPYC).", "r²SCAN relaxation, in the main cell, 17 runs: 46 to 302 s each on 8 vCPUs (AMD EPYC).", "HSE06 band edges, in the primitive cell (10 atoms): 12 s on 32 vCPUs (AMD EPYC).", "r²SCAN band edges, in the primitive cell, 2 runs (10 atoms): 6 to 11 s each on 32 vCPUs (AMD EPYC).", "HSE06 relaxation, in the main cell, 15 runs: 6 to 34 s each on one H100.", "r²SCAN relaxation, in the large cell, 2 runs: 5 to 6 s each on one H100.", "PBE0 relaxation, in the main cell, 5 runs: 6 to 15 s each on one H100.", "PBE0 band edges, in the primitive cell (10 atoms): 12 s on 32 vCPUs (AMD EPYC).", "HSE06 band edges, in the primitive cell (10 atoms): 35 s on 16 vCPUs (Intel Xeon).", "PBE0 band edges, in the primitive cell (10 atoms): 26 s on 16 vCPUs (Intel Xeon)."]}